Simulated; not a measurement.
{"material": "A free film of antipolar orthorhombic (Pbca) HfO2 with (010) faces, 8 layers of cations thick, at its crystal's own lattice, bare", "series": ["A free film of HfO2 with faces that come from the fluorite cube's {100}, 8 layers of cations thick, at its crystal's own lattice, bare. What changes is the phase and its face.", "A free film of antipolar orthorhombic (Pbca) HfO2 with (010) faces, at its crystal's own lattice, bare. What changes is the thickness.", "A free film of a compound in the phase antipolar orthorhombic (Pbca) with (010) faces, 8 layers of cations thick, at its crystal's own lattice, bare. What changes is the compound."], "method": "Plane-wave PAW DFT in VASP 6.6.1, with static nuclei and a 600 eV cutoff, on a neutral periodic film of Hf32O64 with 14 Å of vacuum and a dipole correction. It was cut from the crystal's r²SCAN+rVV10 structure (indexed on a cell of 9.976, 5.215 and 5.042 Å at 90.0°, 90.0° and 90.0°), with a face of 5.042 × 9.976 Å at 90.0°. Energies are on a 2×1 k-mesh that is shifted off Γ. Levels are on a 2×2 one with Γ, which can miss a band's edge, and so are HSE06's energies, as differences from r²SCAN+rVV10's. One-shot HSE06 is HSE06's energy and levels on r²SCAN+rVV10's orbitals, without self-consistency. There is no vibrational energy, substrate or electrode. The learned potential PET-MAD, with an electrostatic term of ours, relaxed 1615 arrangements of a face on 5 cuts of the crystal, with the inside held, and then 81 whole films. It also relaxed 15 starts made from the forms that like films take at another thickness or strain, in a smaller cell or in a like compound. With steps from PET-MAD, r²SCAN+rVV10 relaxed 3 structures, and this is the lowest that keeps the phase. The others ended +0.04 and +0.08 eV from it. No larger cell was searched, and no other phase unless this film or a like one fell into it. Every atom was free, with no symmetry. The other functionals' values are single points on that structure and on its crystal's. By our own marks, a film keeps its phase if at most a twentieth of its middle layers' bonds break, as few are new, and as vectors they lie within 0.35 Å of the crystal's on average. A bond that moves by over 1.2 Å counts as broken.", "known_errors": ["r²SCAN+rVV10's bare surface energies, as means over Wulff shapes, against 17 measured on oxides, nearly all by calorimetry on powders: 28% off on average (our mark is 25%), and 7 are too large in size; the changes between them are 79% off (mark 50%), and 37 of 49 go the right way. This missed our marks. The measurements disagree too: monoclinic ZrO2 has 3.45 J/m² by its heat of solution (Radha et al., 2009), and 1.93 by that of adsorbing water (Drazin and Castro, 2015).", "r²SCAN+rVV10's shifts of the outer atoms, against 18 from diffraction on TiO2, Al2O3, MgO and ZnO: 64% off on average (our mark is 40%), and 12 are too large in size; 16 of 18 have the right sign. This missed our marks.", "The crystals' ionisation energies in HSE06, one-shot or self-consistent, against 9 from photoemission on oxides and GaN: 7% off on average (our mark is 10%), and 3 are too large in size; the changes between them are 71% off (mark 50%), and 24 of 27 go the right way. This missed our marks.", "A search with twice the effort, from another seed, found a lower form, by over 0.02 J/m², in 0 of 40 bare films that keep their phase. The largest gain was 0.00 J/m², or 0% of their mean surface energy.", "The records give the forms so found, but a film with no such start may have missed as much.", "In PBEsol, Quantum ESPRESSO's energies for each area differ from VASP's by 1.1% on average, in 82 of our bare films.", "On average over the 348 of our bare HfO2 films that had both, one-shot HSE06 differs from self-consistent HSE06 by 0.3% in the energy for each area, +0.05 eV (+0.6%) in the ionisation energy and +0.13 eV (+2.5%) in the gap.", "Another code, our DFT code, with its own PAW files, puts the polar, antipolar and tetragonal crystals' r²SCAN+rVV10 energies over the monoclinic's within 2.1 meV per cation of VASP's, and within 3.5%."], "thickness_at_the_crystal's_density_nm": 2.09, "r²SCAN+rVV10_phase": "Of the 140 bonds that its middle has as cut, it has broken 0, and it has made 0 new. As vectors they lie 0.04 Å from the crystal's. The coordination there is 6.9. So it keeps its phase.", "energies": {"about": "The film's energy over that of its crystal, for the area of its two faces, so it's their mean.", "surface_energy_J_per_m2": {"r²SCAN+rVV10": 2.23, "r²SCAN": 1.952, "PBEsol": 1.813, "LDA": 2.037, "one-shot HSE06": 1.761, "spread_as_percent_of_the_main_value": 21}, "the_compound's_usual_phase": "monoclinic (P2₁/c)", "the_film's_energy_over_that_phase's_crystal_meV_per_cation": {"r²SCAN+rVV10": 461.6, "r²SCAN": 427.2, "PBEsol": 398.0, "LDA": 428.6, "one-shot HSE06": 402.4}, "its_own_crystal's_part_of_that_meV_per_cation": {"r²SCAN+rVV10": 24.0, "r²SCAN": 44.1, "PBEsol": 42.3, "LDA": 28.9, "one-shot HSE06": 56.9}}, "r²SCAN+rVV10_stress": {"about": "The film's stress beyond its crystal's, as the mean of its two faces. It's positive where a face would shrink, and x is along the cell's first axis.", "surface_stress_N_per_m": {"xx": -2.25, "yy": -4.48, "xy": 0.0}}, "levels_eV": {"the_top's_vacuum_over_the_bottom's": {"r²SCAN+rVV10": 0.0, "r²SCAN": 0.0, "PBEsol": 0.0, "LDA": 0.0}, "about_the_edges": "Against the vacuum beside each face. The film's own edges are its last filled and first empty levels, wherever in the film they lie. The crystal's edges are those of the bulk, placed by the mean potential at the middle layers' cations, so they leave out surface states and confinement.", "the_film's_own_edges": {"r²SCAN+rVV10": {"top": {"ionisation_energy": 8.32, "electron_affinity": 4.35}, "bottom": {"ionisation_energy": 8.32, "electron_affinity": 4.36}, "gap": 3.96}, "one-shot HSE06": {"top": {"ionisation_energy": 9.09, "electron_affinity": 3.86}, "bottom": {"ionisation_energy": 9.09, "electron_affinity": 3.86}, "gap": 5.23}}, "the_crystal's_edges": {"r²SCAN+rVV10": {"top": {"ionisation_energy": 9.3, "electron_affinity": 4.37}, "bottom": {"ionisation_energy": 9.3, "electron_affinity": 4.38}, "gap": 4.92}, "one-shot HSE06": {"top": {"ionisation_energy": 10.06, "electron_affinity": 3.88}, "bottom": {"ionisation_energy": 10.06, "electron_affinity": 3.88}, "gap": 6.18}}, "a_triplet's_energy_over_this_state_in_r²SCAN+rVV10": "about 4.5. "}, "r²SCAN+rVV10_structure": {"about": "Coordinations are Hoppe's effective ones, with their weighted bond lengths. An anion's charge is Bader's, with its hydrogens'. A face's anions are those down to 1.2 Å under its outer layer of cations.", "space_group_within_0.05_A": "Pca2_1", "its_cut_leaves_two_like_faces": true, "the_crystal": {"coordination": 6.9, "bond_A": 2.132, "bader_charge_e": 2.66, "anions": ["8 O on 3 cations at 2.10 Å, -1.32 e", "8 O on 4 cations at 2.17 Å, -1.34 e"]}, "layers_of_cations_from_the_top": {"coordination": [5.2, 6.7, 6.9, 6.9, 6.9, 6.9, 6.7, 5.2], "bond_A": [2.046, 2.124, 2.132, 2.132, 2.132, 2.132, 2.124, 2.046], "bader_charge_e": [2.57, 2.65, 2.66, 2.66, 2.66, 2.66, 2.65, 2.57]}, "spacings_between_them_A": [2.499, 2.622, 2.612, 2.608, 2.612, 2.622, 2.499], "their_changes_from_the_crystal's_percent": [-4.2, 0.6, 0.2, 0.0, 0.2, 0.6, -4.2], "each_face's_anions_and_any_foreign_ones_inside": {"top": ["4 O on 2 cations at 1.95 Å, -1.21 e", "2 O on 3 cations at 2.08 Å, -1.32 e", "2 O on 4 cations at 2.25 Å, -1.37 e"], "bottom": ["4 O on 2 cations at 1.95 Å, -1.21 e", "2 O on 3 cations at 2.08 Å, -1.32 e", "2 O on 4 cations at 2.25 Å, -1.37 e"]}, "cell_A": [[5.042, 0.0, 0.0], [0.0, 9.976, 0.0], [0.0, 0.0, 34.3]], "fractional_positions": {"O": "0.5112 0.9884 0.7965; 0.9884 0.4883 0.7965; 0.5215 0.7138 0.7945; 0.9785 0.2137 0.7945; 0.4333 0.2159 0.7450; 0.0665 0.7159 0.7450; 0.0233 0.9802 0.7337; 0.4764 0.4802 0.7336; 0.5264 0.9827 0.7215; 0.9733 0.4827 0.7215; 0.5690 0.7338 0.7163; 0.9308 0.2338 0.7163; 0.3738 0.2879 0.6701; 0.1259 0.7879 0.6701; 0.9938 0.5222 0.6522; 0.5059 0.0222 0.6522; 0.0054 0.0260 0.6517; 0.4944 0.5259 0.6517; 0.6295 0.7874 0.6344; 0.8702 0.2874 0.6344; 0.1294 0.7099 0.5947; 0.3704 0.2099 0.5947; 0.5022 0.4766 0.5785; 0.9976 0.9766 0.5785; 0.4978 0.9757 0.5740; 0.0020 0.4757 0.5740; 0.8703 0.2096 0.5571; 0.6295 0.7096 0.5571; 0.3704 0.2906 0.5190; 0.1293 0.7906 0.5190; 0.9980 0.5234 0.5016; 0.5018 0.0234 0.5016; 0.0018 0.0234 0.4984; 0.4979 0.5234 0.4984; 0.6293 0.7906 0.4810; 0.8704 0.2906 0.4810; 0.1295 0.7095 0.4429; 0.3702 0.2095 0.4429; 0.9977 0.9756 0.4260; 0.5020 0.4756 0.4260; 0.4975 0.9765 0.4216; 0.0021 0.4765 0.4215; 0.8704 0.2098 0.4053; 0.6293 0.7097 0.4053; 0.3702 0.2872 0.3656; 0.1294 0.7872 0.3656; 0.5053 0.0257 0.3483; 0.9943 0.5257 0.3483; 0.0059 0.0220 0.3478; 0.4937 0.5220 0.3478; 0.6259 0.7877 0.3299; 0.8737 0.2877 0.3299; 0.4307 0.2335 0.2838; 0.0689 0.7335 0.2838; 0.0263 0.9823 0.2785; 0.4733 0.4823 0.2785; 0.9763 0.4797 0.2664; 0.5233 0.9798 0.2664; 0.5662 0.7155 0.2550; 0.9333 0.2155 0.2550; 0.0210 0.7131 0.2055; 0.4787 0.2131 0.2055; 0.0115 0.9877 0.2035; 0.4878 0.4876 0.2035", "Hf": "0.7396 0.1015 0.7650; 0.7601 0.6015 0.7650; 0.1460 0.3509 0.7620; 0.3538 0.8509 0.7620; 0.2552 0.1130 0.6972; 0.2446 0.6129 0.6972; 0.7695 0.8829 0.6841; 0.7302 0.3829 0.6841; 0.2575 0.8853 0.6196; 0.2422 0.3853 0.6196; 0.7437 0.1145 0.6088; 0.7560 0.6145 0.6088; 0.2445 0.1155 0.5434; 0.2552 0.6155 0.5434; 0.7444 0.3847 0.5326; 0.7554 0.8847 0.5326; 0.2553 0.8846 0.4674; 0.2444 0.3846 0.4674; 0.7445 0.1155 0.4566; 0.7552 0.6155 0.4566; 0.2560 0.6143 0.3913; 0.2437 0.1143 0.3913; 0.7575 0.8852 0.3804; 0.7422 0.3852 0.3804; 0.2695 0.8826 0.3160; 0.2301 0.3826 0.3160; 0.7444 0.6126 0.3028; 0.7551 0.1126 0.3028; 0.8537 0.8504 0.2381; 0.6458 0.3504 0.2381; 0.2599 0.6010 0.2350; 0.2396 0.1010 0.2350"}}, "run_times": ["a crystal's r²SCAN+rVV10 relaxation in VASP, with steps from PET-MAD, 2 runs (12 to 24 atoms): 473 to 482 s each on 16 vCPUs (AMD EPYC).", "a search of the faces with the learned potential PET-MAD, 6 runs (96 atoms): 169 to 708 s each on 16 vCPUs (AMD EPYC, Intel Xeon).", "a film's r²SCAN+rVV10 relaxation in VASP, with steps from PET-MAD, 3 runs (96 atoms): 683 to 1,015 s each on 32 vCPUs (AMD EPYC).", "relaxations with the learned potential PET-MAD, 3 runs (96 atoms): 63 to 73 s each on 8 vCPUs (AMD EPYC).", "a film's single points in VASP, in r²SCAN+rVV10, r²SCAN, PBEsol and the LDA, with Bader's charges by critic2 (96 atoms): 1,501 s on 32 vCPUs (AMD EPYC).", "a film's r²SCAN+rVV10 single point in VASP, as a triplet (96 atoms): 2,357 s on 32 vCPUs (AMD EPYC).", "a film's one-shot HSE06 single point in VASP, after one in r²SCAN+rVV10 (96 atoms): 1,847 s on 32 vCPUs (AMD EPYC).", "a crystal's single points in VASP, in r²SCAN+rVV10, r²SCAN, PBEsol and the LDA, with Bader's charges by critic2 (24 atoms): 332 s on 8 vCPUs (AMD EPYC).", "a crystal's one-shot HSE06 single point in VASP, after one in r²SCAN+rVV10, 2 runs (24 atoms): 238 to 367 s each on 16 vCPUs (AMD EPYC).", "a crystal's single points in VASP, in r²SCAN+rVV10, r²SCAN, PBEsol and the LDA, with Bader's charges by critic2, 2 runs (12 to 24 atoms): 176 to 325 s each on 16 vCPUs (AMD EPYC).", "a crystal's one-shot HSE06 single point in VASP, after one in r²SCAN+rVV10 (12 atoms): 135 s on 8 vCPUs (AMD EPYC)."]}